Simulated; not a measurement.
{"formula": "SmHS", "space_group": "P-6m2", "property": "relaxed structure and formation energy", "method": {"name": "r²SCAN", "program": "our DFT code", "known_error": "On compounds of trivalent lanthanides with 4f in the core in our tests, it missed measured volumes by 1.5% and five formation enthalpies by 0.1 eV per atom on average. Its competing phases and elements may have used any of our builds. Put on one zero, their energies agreed within 0.13 meV per atom in nine of ten, but about one magnetic run in fifty ended in another state."}, "notes": ["A learned potential took the relaxation's first steps, and DFT finished it. No distortion of lower symmetry was looked for, except any that an order of spins or orbitals brings, so the crystal may be unstable against one.", "The hull is built from a list of measured and predicted phases of these elements, in the same method. Most of those were relaxed by a learned potential and then loosely by DFT, which in a few left the potential's cell as it was.", "The formation energy leaves out zero-point energy, which matters with so much hydrogen.", "The formation energy is relative to rhombohedral Sm, H₂ molecules and orthorhombic S₈.", "Our list of phases has no other structure of this formula, so none was compared.", "Sm is calculated as trivalent, with its 4f electrons held in the core, so their moment and levels are left out. Its PAW file is pslibrary's, regenerated with an added f projector that was set by agreement with VASP.", "Holding 4f in the core leaves false steps in formation energy from one lanthanide to the next. The energy above the hull mostly cancels these steps. A frozen 4f shell overstates the lanthanides' contraction. In our r²SCAN tests against measured cells, insulators' volumes were typically 2% too large with Pr or Nd and 1 to 2% too small with Dy to Tm, against 0.5% too large with Y, La or Lu. Sm's empty 4f level may really lie below the conduction band, and narrow the gap.", "The gap in r²SCAN is usually too narrow, unless a real 4f level lies inside it."], "structure": {"cell": {"a": 3.839, "c": 3.824}, "sites": [["Sm", "1a", 0, 0, 0], ["H", "1c", "1/3", "2/3", 0], ["S", "1f", "2/3", "1/3", 0.5]], "relaxed_in": "r²SCAN", "before_relaxation": {"source": "a calculated one from the Alexandria database", "space_group": "P-6m2", "cell": {"a": 3.847, "c": 3.817}, "sites": [["Sm", "1a", 0, 0, 0], ["H", "1c", "1/3", "2/3", 0], ["S", "1f", "2/3", "1/3", 0.5]]}}, "values": {"formation_energy_eV_per_atom": -1.782, "energy_above_hull_meV_per_atom": 0, "band_gap_eV": 2.17, "gap_is_direct": false, "least_direct_gap_eV": 2.63, "density_g_per_cm3": 6.24, "volume_Å3_per_atom": 16.27, "magnetic_order_without_4f_moments": "none", "dimensions_of_bonding": 3, "is_polar": false, "nearest_neighbours_Å": {"Sm–H": 2.22, "Sm–S": 2.93}, "neighbours": {"Sm": "3 H at 2.22 Å and 6 S at 2.93 Å", "H": "3 Sm at 2.22 Å", "S": "6 Sm at 2.93 Å"}, "shortest_distances_of_other_pairs_Å": {"Sm–Sm": 3.82}, "lowest_mixture_of_other_formulas": [{"formula": "Sm2H4S", "space_group": "R-3m", "share_of_atoms": 0.583, "formation_energy_eV_per_atom": -1.184, "structure_is_by_analogy": true}, {"formula": "Sm2S3", "space_group": "Pnma", "share_of_atoms": 0.417, "formation_energy_eV_per_atom": -2.403, "structure_is_from": "the Materials Project"}], "energy_above_that_mixture_meV_per_atom": -90}, "notes_on_the_results": {"notes": ["Through its 3 H and 6 S, Sm shares faces with 8 Sm, and corners with 12 Sm.", "The relaxed crystal is itself among the listed phases, one from OQMD.", "No moments survive from a start with parallel spins.", "The band gap is indirect, from A to Γ. The least direct gap lies at A."]}, "run_times": {"relaxation_and_ground_state": ["The learned potential PET-OMat, first guess at the structure, which DFT may not use (3 atoms): 10 s on 4 vCPUs (AMD EPYC).", "Our DFT code, r²SCAN single point, 2 runs (3 atoms): 6 s (6×6×6 k-mesh, spin-polarised) and 7 s (10×10×10 k-mesh) on 4 vCPUs (Intel Xeon).", "Our DFT code, r²SCAN relaxation (3 atoms, 6×6×6 k-mesh, 5 steps): 9 s on 4 vCPUs (Intel Xeon).", "Our DFT code, r²SCAN single point with band energies, 2 runs (3 atoms, 6×6×6 k-mesh): 4 s (bands at 13 k-points) and 6 s (bands at 120 k-points) on 4 vCPUs (Intel Xeon).", "Together these used 2.8 vCPU-minutes."]}}